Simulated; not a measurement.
{"formula": "CsZnCrTe3", "space_group": "P2_1/m", "property": "effective masses", "method": {"name": "r²SCAN+rVV10 without spin–orbit coupling or phonons, as the bare bands' conductivity masses, averaged over each edge's carriers at 300 K", "program": "The DFT code and BoltzTraP2 26.3.1", "known_error": "We have no test on magnets, whose masses depend strongly on the functional."}, "notes": ["A carrier's mass is the harmonic mean over directions.", "The distance to the next band is the least at one k-point, among the states within 0.1 eV of the edge.", "A density-of-states mass is that of one band with both spins which would hold as many carriers.", "Spin–orbit coupling on its heavy atoms can change the masses markedly.", "The moments are held in their order, which a real crystal may have lost at 300 K. Another order, even of nearly the same energy, can halve or double a heavy mass.", "Coordinates of k are in the reciprocal axes of the conventional cell.", "The remaining notes are on the crystal's structure and ground state.", "Without a U, the gap in r²SCAN+rVV10 of a compound with moments on an open d shell can be several times too narrow.", "With spin–orbit coupling a gap in r²SCAN+rVV10 is usually too narrow, so it needn't be nearer the real one than the gap without.", "r²SCAN+rVV10 can choose the wrong magnetic order, or give one to a crystal that really has none."], "caution": "Some of these results are doubtful; see the notes after them.", "values": {"electron_mass_mₑ": 0.61, "electron_masses_by_direction_mₑ": {"at 3° from [101]": 0.36, "along b": 0.64, "at 3° from [10−1]": 1.7}, "electron_density_of_states_mass_mₑ": 0.39, "effective_density_of_conduction_states_at_300_K_per_cm3": 6.1e+18, "conduction_bottom_at": "zone-boundary point k = (0, 0, 0.5)", "distance_to_the_next_conduction_band_of_its_spin_eV": 0.34, "distance_to_the_conduction_bottom_of_the_other_spin_eV": 0.99, "hole_mass_mₑ": 0.71, "hole_masses_by_direction_mₑ": {"at 10° from [101]": 0.33, "along b": 1.4, "at 3° from [10−1]": 2.1}, "hole_density_of_states_mass_mₑ": 0.68, "effective_density_of_valence_states_at_300_K_per_cm3": 1.4e+19, "valence_top_at": "Γ", "distance_to_the_next_valence_band_of_its_spin_eV": 0.05, "distance_to_the_valence_top_of_the_other_spin_eV": 0.16}, "structure": {"cell": {"a": 9.599, "b": 4.176, "c": 10.629, "beta": 113.46}, "sites": [["Cs", "2e", 0.2263, 0.25, 0.2543], ["Zn", "2e", 0.0764, 0.25, 0.6056], ["Cr", "2e", 0.6694, 0.25, 0.1401], ["Te", "2e", 0.1348, 0.25, 0.8647], ["Te", "2e", 0.5208, 0.25, 0.8631], ["Te", "2e", 0.7742, 0.25, 0.4384]], "relaxed_in": "r²SCAN+rVV10", "starting_structure": "a calculated one from the Alexandria database"}, "ground_state": {"method": "r²SCAN+rVV10", "program": "dft", "energy_above_hull_meV_per_atom": 29, "magnetic_order": "ferromagnetic", "kind_of_order_is_decided_in_this_method": false}, "notes_on_the_results": {"notes": ["The real crystal may be a metal, without these band edges.", "The remaining notes are on the crystal's structure and ground state.", "The magnetic order is undecided, since the lowest states are too close to rank with confidence.", "The gap depends on the order: in r²SCAN+rVV10 and on the same k-points, another state, with opposed spins and no net moment, has a gap that is 0.10 eV wider."]}, "run_times": {"this_property": ["r²SCAN+rVV10 single point with band energies, 6 runs (12 atoms, 120 k-points, spin-polarised): from 26 s (bands at 46 k-points) to 1.9 min (bands at 320 k-points) on 16 vCPUs (Intel Xeon), summing to 7.2 min.", "BoltzTraP2, band interpolation and Boltzmann transport (12 atoms, 8 bands, 763 irreducible k-points): 23 s on 4 vCPUs (AMD EPYC).", "Together these used 1.9 vCPU-hours."]}}